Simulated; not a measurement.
{"fragment": "TaI5", "formula": "TaI5", "face": "ε-TaN(10-11)", "about": "Part of a network of reactions for the thermal atomic layer deposition of TaN on itself. The slab was cut from the crystal at rev-vdW-DF2's lattice (a = 5.210, c = 2.913 Å), and is 9.2 Å thick, with its lowest 58% of atoms held and N outermost. In rev-vdW-DF2 it had the lowest surface energy of 12 endings with the film's own formula, of 4 low-index faces that aren't polar, each in its smallest cell. In rev-vdW-DF2's tests of this slab with Cl, CO and an adatom, a finer k-mesh than the energies' moved an energy of adsorption by up to 0.02 eV (0.7%), a wider cell (where the site was the same) by 0.006 eV (0.3%), and more held layers by 0.03 eV (1.1%), where the percentages are of those energies' mean size. Vibrations are taken on a rigid slab, so by the reduced mass the stretch of a bond to one of its N, other than H's, can be a quarter or more too low. The film is taken to be this form of the crystal, though it may grow in another, or be amorphous.", "method": "Plane-wave PAW DFT. rev-vdW-DF2 made the structures and vibrations, from starts that learned potentials proposed, and r²SCAN+rVV10, optB88-vdW and RPBE are single points on those structures. optB88-vdW is close kin to rev-vdW-DF2, so their agreement shows little, and RPBE has no dispersion, so it binds large fragments too weakly. A star marks what is adsorbed. Each fragment is alone in its cell on a clean face, where a film that grows is crowded and rough. Energies are electronic, with no zero-point energy unless they say so. The slab is Ta48N48, with its lowest 56 atoms held, in a cell of 1.12 nm² by 27.5 Å, with a dipole correction. Its k-mesh is 2×2 shifted for structures and 3×3 shifted for energies, which are extrapolated from a Gaussian smearing of 0.2 eV. Each energy had a search for lower electronic states. rev-vdW-DF2's also tested for a magnet, and the other methods have spin only where it found one. Free molecules and solids were relaxed in rev-vdW-DF2 too, in cells and meshes of their own, and each method has one cutoff for them and the slab. Atoms count as bonded within 1.22 times the sum of their covalent radii plus 0.1 Å, and hollows of different stacking aren't told apart. Wavenumbers are with the slab held still, so by the reduced mass the stretch of a bond to one of its atoms is too low, by up to about half where that atom is much the lighter.", "search": "The learned potential PET-MAD relaxed 112 starts, which were made by bringing the free molecule down onto the face, so a form that lies behind a barrier isn't among them. It then tried 96 changes to the lowest. Another learned potential relaxed 144 more starts. DFT relaxed 2 of the proposed structures.", "known_errors": ["Against 9 binding energies of H, O and small molecules on Ru, Rh and Ir, derived from measurements, the mean absolute error was 0.33 eV (29% of the mean size) in rev-vdW-DF2, 0.49 (43%) in r²SCAN+rVV10, 0.33 (29%) in optB88-vdW and 0.29 (25%) in RPBE. In rev-vdW-DF2, all of them were too strong. RPBE's error is mostly that of NH₃ and two alkanes, which it binds too weakly or not at all. In rev-vdW-DF2, 7 differences between them of over 0.2 eV (0.61 on average) were 25% off, and 100% had the right sign. So rev-vdW-DF2 missed our pass mark (0.2 eV and 25%, with differences under 50% off and 85% right in sign). Trends between faces are barely tested. No measured case had a halogen, a precursor or a large ligand, or was on Mo or a compound.", "In all 26 whole reactions that were checked against tabulated enthalpies (of metal halides, carbonyls and RuO₄), all four methods put the way from the gaseous precursor to the film too far uphill, by a mean 1.6 to 1.9 eV a molecule (47% to 57% of the mean size). Their spread doesn't show this error, and how it's shared among the steps is unknown.", "A random 75 early fragments were searched again, about three times as hard and from another seed. In rev-vdW-DF2 that found a state over 0.1 eV lower (3% of a mean formation energy) in 6 of them, by at most 0.8 eV. The larger ones among them had had about 50 to 65 starts on PET-MAD, where later ones have 112."], "first_starts_that_became_something_else_on_PET-MAD": {"TaI4* + I*": 52, "TaI3* + 2 I*": 50, "TaI2* + 3 I*": 9}, "outcome": "No minimum was found in which it stays whole. In rev-vdW-DF2 the lowest of its starts relaxed to TaI2* + 3 I*.", "run_times": ["a search for a fragment's poses with the learned potential PET-MAD (102 atoms): 1,020 s on 16 vCPUs (AMD EPYC).", "relaxations with a learned potential, and not DFT (102 atoms): 40 s on one shared H100.", "rev-vdW-DF2 relaxation of a slab, 3 runs (96 to 102 atoms): 72 to 6,216 s each on 16 vCPUs (AMD EPYC, Intel Xeon).", "rev-vdW-DF2 single point on a slab, with a search for lower electronic states, 2 runs (96 atoms): 88 to 674 s each on 16 vCPUs (AMD EPYC, Intel Xeon).", "r²SCAN+rVV10 single point on a slab, with a search for lower electronic states (96 atoms): 280 s on 16 vCPUs (AMD EPYC).", "optB88-vdW single point on a slab, with a search for lower electronic states (96 atoms): 127 s on 16 vCPUs (Intel Xeon).", "RPBE single point on a slab, with a search for lower electronic states (96 atoms): 103 s on 16 vCPUs (Intel Xeon)."]}